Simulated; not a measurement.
{"formula": "Zr2NbIr9", "space_group": "P4/mmm", "property": "relaxed structure and formation energy", "method": {"name": "r²SCAN", "program": "our DFT code", "known_error": "On alloys and other crystals with few anions or none in our tests, it missed measured formation enthalpies by 0.05 eV per atom and volumes by 1.5% on average. Its competing phases and elements may have used any of our builds. Put on one zero, their energies agreed within 0.13 meV per atom in nine of ten, but about one magnetic run in fifty ended in another state."}, "notes": ["A learned potential took the relaxation's first steps, and DFT finished it. No distortion of lower symmetry was looked for, except any that an order of spins or orbitals brings, so the crystal may be unstable against one.", "The values with spin–orbit coupling rest on a further run, with no atom moved. All the others leave it out. In our tests on six compounds, our DFT code and VASP differed by 0.01 eV per atom on average in the coupling's effect on the formation energy.", "The hull is built from a list of measured and predicted phases of these elements, in the same method. Most of those were relaxed by a learned potential and then loosely by DFT, which in a few left the potential's cell as it was.", "In our tests the cohesive energies of 22 transition metals missed by 0.4 eV per atom on average, and a compound carries its elements' errors in proportion.", "The states at the Fermi level are averaged over about 0.1 eV.", "A label such as Ir1 counts that element's sites, in the structure's order.", "The formation energy is relative to ω-Zr (lower in r²SCAN than its usual form), bcc Nb and fcc Ir.", "Our list of phases has no other structure of this formula, so none was compared."], "values": {"formation_energy_eV_per_atom": -0.771, "energy_above_hull_meV_per_atom": 0, "cohesive_energy_eV_per_atom": 7.6, "band_gap_eV": 0.0, "states_at_fermi_level_per_eV_per_atom": 0.5, "unenhanced_sommerfeld_coefficient_mJ_per_K2_per_mol_of_atoms": 1.17, "density_g_per_cm3": 18.2, "volume_Å3_per_atom": 15.25, "magnetic_order": "none", "formation_energy_with_spin_orbit_eV_per_atom": -0.76, "band_gap_with_spin_orbit_eV": 0.0, "states_at_fermi_level_with_spin_orbit_per_eV_per_atom": 0.53, "dimensions_of_bonding": 3, "is_polar": false, "nearest_neighbours_Å": {"Ir–Ir": 2.74, "Nb–Ir": 2.74, "Zr–Ir": 2.78}, "neighbours": {"Zr": "12 Ir (8 at 2.78 and 4 at 2.83 Å) [cuboctahedron]", "Nb": "12 Ir (8 at 2.74 and 4 at 2.78 Å) [cuboctahedron]", "Ir1": "8 Ir at 2.74 Å and 4 Nb at 2.78 Å [cuboctahedron]", "Ir2": "8 Ir (4 at 2.78 and 4 at 2.80 Å) and 4 Zr at 2.78 Å [cuboctahedron]", "Ir3": "4 Zr at 2.78 Å and 8 Ir (4 at 2.80 and 4 at 2.81 Å) [cuboctahedron]", "Ir4": "2 Nb at 2.74 Å, 8 Ir (2 at 2.74, 4 at 2.78 and 2 at 2.81 Å) and 2 Zr at 2.83 Å [cuboctahedron]"}, "shortest_distances_of_other_pairs_Å": {"Zr–Zr": 3.94, "Nb–Nb": 3.94, "Zr–Nb": 3.94}, "lowest_mixture_of_other_formulas": [{"formula": "ZrNbIr6", "space_group": "P4/mmm", "share_of_atoms": 0.667, "formation_energy_eV_per_atom": -0.752, "structure_is_by_analogy": true}, {"formula": "ZrIr3", "space_group": "Pm-3m", "share_of_atoms": 0.333, "formation_energy_eV_per_atom": -0.802, "structure_is_from": "the Materials Project"}], "energy_above_that_mixture_meV_per_atom": -2}, "structure": {"cell": {"a": 3.935, "c": 11.817}, "sites": [["Zr", "2g", 0, 0, 0.3334], ["Nb", "1a", 0, 0, 0], ["Ir", "1c", 0.5, 0.5, 0], ["Ir", "2e", 0, 0.5, 0.5], ["Ir", "2h", 0.5, 0.5, 0.3313], ["Ir", "4i", 0, 0.5, 0.1612]], "relaxed_in": "r²SCAN", "before_relaxation": {"source": "a calculated one from the Alexandria database", "space_group": "P4/mmm", "cell": {"a": 3.963, "c": 11.901}, "sites": [["Zr", "2g", 0, 0, 0.3333], ["Nb", "1a", 0, 0, 0], ["Ir", "1c", 0.5, 0.5, 0], ["Ir", "2e", 0, 0.5, 0.5], ["Ir", "2h", 0.5, 0.5, 0.3314], ["Ir", "4i", 0, 0.5, 0.1614]]}}, "notes_on_the_results": {"notes": ["The relaxed crystal is itself among the listed phases, one from Alexandria.", "No lower state came from starting with parallel spins."]}, "run_times": {"relaxation_and_ground_state": ["The learned potential PET-MAD, first guess at the structure, which DFT may not use (12 atoms): 14 s on 4 vCPUs (Intel Xeon).", "Our DFT code, r²SCAN single point, 5 runs (12 atoms): from 8 s (243 k-points, light settings) to 20 s (486 k-points) on 4 vCPUs (AMD EPYC), summing to 74 s.", "Our DFT code, r²SCAN relaxation, 2 runs (12 atoms): 8 s (196 k-points, 5 steps) and 16 s (486 k-points, 4 steps) on 16 vCPUs (AMD EPYC).", "Our DFT code, r²SCAN single point with band energies (12 atoms, 256 k-points, bands at 126 k-points): 11 s on 16 vCPUs (AMD EPYC).", "Our DFT code, r²SCAN single point with density of states (12 atoms, 128 k-points, 1,024-point k-mesh for the density of states): 9 s on 16 vCPUs (AMD EPYC).", "Our DFT code, r²SCAN+SOC single point with density of states (12 atoms, 128 k-points, 1,024-point k-mesh for the density of states): 30 s on 16 vCPUs (AMD EPYC).", "Together these used 26 vCPU-minutes."]}}